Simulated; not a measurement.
{"formula": "Nb2Co2InSb", "space_group": "I-42d", "property": "band gap", "method": {"name": "HSE06, without phonons or spin–orbit coupling, but for the values that name the coupling", "program": "dft", "known_error": "In our tests on eight compounds of Cr, Fe, Co or Ni without moments, HSE06's gap was always wider than the measured one, by 0.5 to 2.3 eV, about as much as it lay above plain r²SCAN's."}, "notes": ["The change that spin–orbit coupling makes to the gap is from HSE06 made self-consistent with it."], "values": {"band_gap_eV": 0.95, "gap_type": "direct", "valence_top_at": "Γ", "conduction_bottom_at": "Γ", "least_direct_gap_eV": 0.95, "band_gap_with_spin_orbit_eV": 0.89, "least_direct_gap_with_spin_orbit_eV": 0.89}, "structure": {"cell": {"a": 5.924, "c": 11.856}, "sites": [["Nb", "8c", 0, 0, 0.2473], ["Co", "8d", 0.2622, 0.25, 0.125], ["In", "4a", 0, 0, 0], ["Sb", "4b", 0, 0, 0.5]], "relaxed_in": "r²SCAN", "starting_structure": "a calculated one from the Open Quantum Materials Database"}, "ground_state": {"method": "r²SCAN", "program": "dft", "energy_above_hull_meV_per_atom": 0, "band_gap_eV": 0.82, "band_gap_with_spin_orbit_eV": 0.76, "magnetic_order": "none"}, "run_times": {"this_property": ["HSE06 single point with band energies (12 atoms, 75 k-points, bands at 5 k-points): 61 s on 16 vCPUs (AMD EPYC).", "HSE06 single point (12 atoms, 16 k-points): 17 s on 16 vCPUs (AMD EPYC).", "HSE06+SOC single point (12 atoms, 16 k-points): 79 s on 16 vCPUs (AMD EPYC).", "Together these used 42 vCPU-minutes."]}}